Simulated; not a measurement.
{"formula": "K2HgO2", "space_group": "I4/mmm", "property": "relaxed structure and formation energy", "method": {"name": "r²SCAN", "program": "our DFT code", "known_error": "On oxides and halides in our tests, it missed measured formation enthalpies by 0.07 eV per atom and volumes by 1% on average. Its competing phases and elements may have used one too. Put on one zero, their energies agreed within 0.13 meV per atom in nine of ten, but about one magnetic run in fifty ended in another state."}, "notes": ["A learned potential took the relaxation's first steps, and DFT finished it. No distortion of lower symmetry was looked for, except any that an order of spins or orbitals brings, so the crystal may be unstable against one.", "The values with spin–orbit coupling rest on a further run, with no atom moved. All the others leave it out. In our tests on six compounds, our DFT code and VASP differed by 0.01 eV per atom on average in the coupling's effect on the formation energy.", "The hull is built from a list of measured and predicted phases of these elements, in the same method. Most of those were relaxed by a learned potential and then loosely by DFT, which in a few left the potential's cell as it was.", "The formation energy is relative to bcc K, solid Hg and O₂ molecules.", "The gap in r²SCAN is typically 20 to 30% too narrow, by our tests."], "values": {"formation_energy_eV_per_atom": -1.197, "energy_above_hull_meV_per_atom": 0, "cohesive_energy_eV_per_atom": 2.77, "band_gap_eV": 2.49, "gap_is_direct": false, "least_direct_gap_eV": 2.7, "density_g_per_cm3": 4.87, "volume_Å3_per_atom": 21.21, "magnetic_order": "none", "formation_energy_with_spin_orbit_eV_per_atom": -1.211, "band_gap_with_spin_orbit_eV": 2.4, "least_direct_gap_with_spin_orbit_eV": 2.68, "dimensions_of_bonding": 3, "is_polar": false, "nearest_neighbours_Å": {"Hg–O": 1.97, "K–O": 2.64}, "neighbours": {"K": "5 O (1 at 2.64 and 4 at 2.79 Å) [KO₅ square pyramid]", "Hg": "2 O at 1.97 Å (180° apart)", "O": "1 Hg at 1.97 Å and 5 K (1 at 2.64 and 4 at 2.79 Å)"}, "shortest_distances_of_other_pairs_Å": {"K–K": 3.55, "K–Hg": 3.64, "Hg–Hg": 3.9}, "lowest_mixture_of_other_formulas": [{"formula": "K6HgO4", "space_group": "P6_3mc", "share_of_atoms": 0.55, "formation_energy_eV_per_atom": -1.132, "structure_is_by_analogy": true}, {"formula": "K2Hg3O4", "space_group": "C2/c", "share_of_atoms": 0.45, "formation_energy_eV_per_atom": -0.779, "structure_is_by_analogy": true}], "energy_above_that_mixture_meV_per_atom": -224}, "measured": ["Measured at an unlisted temperature: a = 3.920 Å and c = 13.974 Å (Hoppe et al., Zeitschrift für anorganische und allgemeine Chemie 567, 69, 1988; COD 1540108). The relaxed volume is 1.2% smaller. In the measured cell, the relaxed fractional coordinates put every atom within 0.02 Å of its measured place.", "Measured: volume 21.42 Å³/atom (diffraction).", "Measured: volume 21.47 Å³/atom (diffraction)."], "structure": {"cell": {"a": 3.899, "c": 13.957}, "sites": [["K", "4e", 0, 0, 0.3301], ["Hg", "2a", 0, 0, 0], ["O", "4e", 0, 0, 0.141]], "relaxed_in": "r²SCAN", "before_relaxation": {"source": "a measured one from the Crystallography Open Database", "space_group": "I4/mmm", "cell": {"a": 3.92, "c": 13.974}, "sites": [["K", "4e", 0, 0, 0.3302], ["Hg", "2a", 0, 0, 0], ["O", "4e", 0, 0, 0.1399]]}}, "notes_on_the_results": {"notes": ["Learned potentials relaxed some other structures of this formula and put them higher, and DFT didn't calculate them. The nearest is in space group Pbcn, and is estimated to lie about 95 meV per atom higher.", "The relaxed crystal is itself among the listed phases, one from the Materials Project, and the Materials Project or the COD lists a sample in its space group.", "No moments survive from a start with parallel spins.", "The band gap is indirect, from Γ to a point near k = (0.48, 0, 0). The least direct gap lies at Γ. Here k is in the reciprocal axes of the conventional cell."]}, "run_times": {"relaxation_and_ground_state": ["Our DFT code, r²SCAN single point, 3 runs (5 atoms): from 4 s (75 k-points) to 6 s (400 k-points) on 4 vCPUs (AMD EPYC), summing to 15 s.", "Our DFT code, r²SCAN relaxation (5 atoms, 100 k-points, 5 steps): 5 s on 4 vCPUs (AMD EPYC).", "Our DFT code, r²SCAN single point with band energies, 2 runs (5 atoms, 100 k-points): 4 s (bands at 61 k-points) and 4 s (bands at 10 k-points) on 4 vCPUs (AMD EPYC).", "Our DFT code, r²SCAN+SOC single point with band energies (5 atoms, 75 k-points, bands at 9 k-points): 5 s on 4 vCPUs (AMD EPYC).", "Together these used 2.2 vCPU-minutes."]}}